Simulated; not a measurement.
{"material": "amorphous Si₄O₅N₂", "defect": "Pt in place of Si", "method": "These results are calculated by density functional theory, in the hybrid HSE06 unless a key names another functional. The film is modelled by 6 periodic cells, with no surface, which were chosen from 32 for a low energy, a wide gap and few dangling bonds. First learned NEP potentials quenched them from the melt at about 4 K/ps and a chosen density, with springs against gas molecules, and the learned PET-MAD-S 1.6 annealed those. r²SCAN then aged each by keeping whichever of over 100 local disturbances lowered it, and r²SCAN+rVV10 relaxed it to zero stress. Plain r²SCAN then relaxed its atoms once more. Each site is a random Si atom of a cell. The film only relaxes about the defect, and isn't melted or annealed with it, so an impurity that was there during growth may be bonded otherwise. Our plane-wave PAW DFT code relaxed each charge at fixed volume and spin, first in r²SCAN (500 eV) from distorted starts and from the neighbouring charges' structures, and then in HSE06 (450 eV) from the best of those, at the k-point (¼, ¼, ¼), with Γ too for the band edges. Spin–orbit coupling and zero-point motion are left out. Charged cells have Kumagai and Oba's correction, and vertical levels that of Gake et al., both in our own code, with the film's dielectric constants from perturbation theory in r²SCAN, at Γ in one to three of its cells.", "known_error": "In our tests, mostly on vacancies, H and main-group guests in oxides and nitrides, a site's thermodynamic level in HSE06 moved by 0.05 eV in VASP at the same structures (root mean square), by 0.2 in a cell four times as large, and by 0.2 with 60% more starts, which moved a mean of six sites by 0.1. Most hardly moved, and a few by 1 eV or more. Those starts moved HSE06's vertical levels by 0.4 eV, and formation energies in both HSE06 and r²SCAN by 0.2, apart from two sites in Si₃N₄. Where we compared them, HSE06's gaps of such cells lay from about 1.5 eV under measured ones (SiO₂ and AlN) to about 1 over (Nb₂O₅), so whether a level near an edge is in a real film's gap isn't settled.", "check_against_measurements": "We found no measured level of an identified defect in an amorphous nitride. In HSE06, eleven vertical levels in amorphous oxides were 0.9 eV from measured absorption, photoemission and detrapping energies (root mean square), which misses our bar of 0.6, though an absorption also has the attraction that these leave out. The error in a change was 1.2 eV, against 2.1 for predicting none. HSE06's thermodynamic levels in two silicate glasses failed against redox potentials in melts: under 80% of pairs were in order, and changes were worse than predicting none. A melt compensates each charge and these cells don't, and the errors follow the defect's charge, by about 1 eV for each unit.", "warnings": ["Some of these results are doubtful; see the notes after them."], "definitions": "A level is the Fermi level at which two relaxed charges are equal in energy, whatever barrier lies between them. A vertical level keeps the atoms of its first charge, and has no attraction between electron and hole. Each method's edges are its own highest filled and lowest empty levels of the same cell with nothing added. They can be tail states, and they and the film's own traps can lie on the miscoordinated atoms that a fast quench leaves. U is the level at which a charge gains an electron less that at which it loses one. It is given only at sites where every carrier is on or beside the defect, and the spin on the Pt changes in both steps with no bond between anions made or broken, so its mean needn't be the difference of the mean levels. A carrier counts as spread if under about half of it lies in a sphere of 15 atoms' volume. So small a cell can't hold a shallow, hydrogen-like state. A state with no unpaired electron is spin-restricted. Each method has its own state of each charge, which is the lowest that it found, except that one with a spread carrier has to be 0.7 eV lower to count, and one with a carrier trapped elsewhere 0.5 eV. Charges that weren't tried can be lower, as the film itself can trap further carriers. A bond is any contact within 0.45 Å of the covalent radii's sum that no third atom bridges at over 80°. Formation energies have the Fermi level at the method's own valence edge, and exchange atoms with fcc Pt and Si. They leave out what the glass itself gained, where undoing the defect shows a gain. If the Pt held all the change, its formal valence would be the charge plus 4. An atom's spin or share is that in its Voronoi cell.", "charges_tried": ["+1", "0", "−1", "−2"], "charges_left_out_as_too_large_for_the_cell": ["−3", "−4"], "site": "4 of 6", "place_angstrom": [5.26, 9.67, 5.84], "bonds_of_the_Si_that_was_there_in_r2scan": "O at 1.63, O at 1.63, O at 1.66, N at 1.69 Å", "the_host_cells_atoms_by_number_of_bonds_in_r2scan": {"N": {"3": 20}, "O": {"2": 50}, "Si": {"4": 40}}, "structure_before_relaxing_made_from_the_r2scan_host": {"lattice_angstrom": [[11.634, 0.081, 0.13], [0.072, 10.887, 0.218], [0.131, 0.229, 11.407]], "positions_angstrom": {"N1": [5.5, 7.4, 11.11], "N2": [5.78, 10.94, 4.86], "N3": [0.69, 7.97, 0.64], "N4": [2.12, 9.98, 9.23], "N5": [9.8, 7.62, 12.07], "N6": [10.91, 5.09, 2.33], "N7": [3.94, 0.5, 9.6], "N8": [4.57, 8.75, 9.26], "N9": [9.28, 4.69, 0.34], "N10": [4.95, 4.87, 10.03], "N11": [6.13, 4.45, 7.3], "N12": [11.59, 7.49, 3.46], "N13": [0.51, 0.34, 4.69], "N14": [11.84, 6.14, 11.01], "N15": [1.89, 5.86, 1.93], "N16": [-0.2, 3.01, 0.3], "N17": [7.74, 4.02, 9.64], "N18": [2.92, 6.78, 10.64], "N19": [6.68, 0.52, 10.71], "N20": [10.61, 3.16, 5.19], "O21": [3.92, 6.02, 3.93], "O22": [7.98, 4.08, 4.97], "O23": [8.92, 4.46, 7.3], "O24": [6.73, 4.95, 0.52], "O25": [9.63, 2.28, 8.35], "O26": [8.79, 9.92, 0.2], "O27": [10.57, 6.12, 5.68], "O28": [1.85, 9.17, 4.85], "O29": [2.54, 2.8, 7.56], "O30": [9.46, 2.97, 2.76], "O31": [3.2, 11.35, 3.69], "O32": [6.92, 0.56, 2.13], "O33": [2.06, 4.56, 9.42], "O34": [8.93, 7.74, 4.4], "O35": [6.54, 7.03, 8.44], "O36": [5.43, 2.13, 3.46], "O37": [8.08, 1.61, 4.38], "O38": [3.67, 5.8, 7.96], "O39": [4.35, 5.2, 1.32], "O40": [0.36, 2.37, 2.86], "O41": [11.3, 8.68, 9.73], "O42": [5.16, 6.63, 6.15], "O43": [5.59, 2.44, 9.02], "O44": [0.9, 9.08, 7.18], "O45": [1.57, 0.88, 11.17], "O46": [10.46, 4.46, 9.43], "O47": [3.73, 4.32, 5.83], "O48": [0.88, 5.04, 4.41], "O49": [5.04, 1.81, 0.3], "O50": [1.63, 2.74, 5.1], "O51": [3.3, 9.46, 11.58], "O52": [7.85, 8.63, 2.26], "O53": [4.09, 7.69, 2.33], "O54": [0.49, 4.34, 7.08], "O55": [3.92, 1.74, 5.64], "O56": [10.64, 1.11, 10.55], "O57": [4.25, 10.2, 7.05], "O58": [8.82, 10.91, 9.17], "O59": [4.41, 8.71, 4.84], "O60": [7.68, 6.39, 6.2], "O61": [1.29, 9.88, 2.48], "O62": [11.31, 11.01, 8.44], "O63": [7.36, 8.97, 9.81], "O64": [6.49, 8.84, 6.5], "O65": [10.79, 8.93, 5.56], "O66": [0.68, 2.49, 9.22], "O67": [7.64, 2.49, 0.63], "O68": [10.43, 9.51, 2.14], "O69": [8.31, 6.04, 2.57], "O70": [6.32, 7.25, 3.83], "Si71": [7.95, 4.17, 11.35], "Si72": [6.58, 1.28, 0.72], "Si73": [6.5, 7.27, 6.83], "Si74": [11.42, 4.7, 5.72], "Si75": [4.72, 7.48, 3.86], "Si76": [5.26, 1.36, 10.18], "Si77": [3.51, 6.12, 2.35], "Si78": [9.15, 8.89, 1.35], "Si79": [1.83, 10.48, 3.87], "Si80": [2.94, 2.93, 6.01], "Si81": [4.4, 1.12, 4.25], "Si82": [6.09, 8.05, 9.62], "Si83": [3.78, 10.1, 8.61], "Si84": [0.57, 9.61, 8.66], "Si85": [7.92, 10.36, 10.37], "Si86": [3.96, 8.17, 10.79], "Si87": [9.54, 5.86, 1.53], "Si88": [7.63, 4.78, 6.4], "Si89": [11.87, 8.76, 2.27], "Si90": [5.44, 5.73, 11.47], "Si91": [0.53, 9.64, 5.71], "Si92": [7.81, 7.39, 3.3], "Si93": [6.11, 3.98, 9.0], "Si94": [10.92, 4.71, 10.96], "Si95": [0.54, 5.82, 3.02], "Si96": [-0.7, 3.27, 1.98], "Si97": [10.08, 0.9, 9.03], "Si98": [10.47, 7.53, 4.8], "Si99": [3.39, 5.48, 9.53], "Si100": [2.67, 10.72, 10.69], "Si101": [0.36, 1.9, 10.71], "Si102": [11.21, 7.77, 11.09], "Si103": [0.3, 2.05, 4.48], "Si104": [6.72, 1.08, 3.67], "Si105": [1.36, 3.61, 8.29], "Si106": [9.04, 2.97, 4.35], "Si107": [9.17, 3.78, 8.72], "Si108": [1.47, 6.44, 0.34], "Si109": [4.63, 5.24, 6.79], "Pt110": [5.26, 9.67, 5.84]}}, "gap_in_hse06_ev": 5.61, "gap_in_r2scan_ev": 4.63, "levels": [{"charges": "+1/0", "above_valence_edge_in_hse06_ev": 0.48, "below_conduction_edge_in_hse06_ev": 5.13, "above_valence_edge_in_r2scan_ev": 0.06, "notes_on_hse06": ["Here a carrier lies mainly on the film's atoms beyond the defect's first neighbours at charge +1 and 0, in a trap that the film has anyway or that the defect made."]}, {"charges": "0/−1", "above_valence_edge_in_hse06_ev": 1.75, "below_conduction_edge_in_hse06_ev": 3.86, "above_valence_edge_in_r2scan_ev": 1.12, "notes_on_hse06": ["Here a carrier lies mainly on the film's atoms beyond the defect's first neighbours at charge 0, in a trap that the film has anyway or that the defect made."]}, {"charges": "−1/−2", "above_valence_edge_in_hse06_ev": 3.4, "below_conduction_edge_in_hse06_ev": 2.2, "above_valence_edge_in_r2scan_ev": 2.77}], "vertical_levels": [{"from_charge": "−1", "to_charge": "−2", "above_valence_edge_in_hse06_ev": 3.89, "below_conduction_edge_in_hse06_ev": 1.72}, {"from_charge": "−2", "to_charge": "−1", "above_valence_edge_in_hse06_ev": 2.28, "below_conduction_edge_in_hse06_ev": 3.33}], "states_in_hse06": [{"charge": "+1", "unpaired_electrons": 1, "carriers": "some trapped elsewhere in the film", "lowest_of_the_charges_tried_at_fermi_levels": "below 0.48 eV", "formation_energy_in_r2scan_ev": 9.07, "correction_included_in_hse06_ev": 0.58, "bonds_of_the_added_Pt": "N at 1.88, O at 1.91, O at 1.93, O at 2.23 Å", "atoms_with_most_spin": [{"atom": "N13", "spin": 0.88, "from_the_added_atom_angstrom": 5.2, "bonds": "Si at 1.71, Si at 1.72 Å"}, {"atom": "N8", "spin": 0.55, "from_the_added_atom_angstrom": 4.0, "bonds": "Si at 1.74, Si at 1.74, Si at 1.83 Å"}, {"atom": "Pt110", "spin": -0.44}, {"atom": "N2", "spin": -0.39, "from_the_added_atom_angstrom": 1.9, "bonds": "Si at 1.71, Si at 1.75, Pt at 1.88 Å"}], "other_minima": [{"uncorrected_energy_over_this_in_hse06_ev": 0.02, "unpaired_electrons": 3}, {"uncorrected_energy_over_this_in_hse06_ev": 0.16, "unpaired_electrons": 1}, {"uncorrected_energy_over_this_in_hse06_ev": 0.16, "unpaired_electrons": 3}], "unpaired_electrons_tried_in_either_method": [1, 3, 5], "starts": {"HSE06": 7, "r²SCAN": 37}, "largest_force_ev_per_angstrom": 0.031, "relaxed_positions_of_atoms_that_moved_over_0.15_angstrom": {"N1": [5.59, 7.15, 11.12], "N2": [6.02, 11.01, 4.56], "N4": [2.0, 9.94, 9.61], "N7": [3.86, 0.48, 10.01], "N8": [4.59, 8.89, 9.8], "N13": [0.05, 0.59, 5.23], "N15": [1.82, 5.65, 1.87], "N20": [10.61, 3.34, 5.21], "O21": [4.0, 6.0, 3.65], "O22": [7.99, 4.31, 4.96], "O24": [6.69, 4.63, 0.58], "O27": [10.7, 6.22, 5.79], "O28": [1.98, 9.82, 5.13], "O29": [2.58, 2.64, 7.48], "O30": [9.37, 3.1, 2.79], "O31": [3.43, 11.29, 3.36], "O32": [7.23, 0.72, 2.09], "O35": [6.16, 7.2, 8.35], "O36": [5.58, 2.27, 3.35], "O37": [8.16, 1.8, 4.49], "O39": [4.29, 4.77, 1.19], "O40": [0.22, 2.35, 2.9], "O42": [5.0, 6.64, 6.01], "O44": [0.91, 9.18, 7.29], "O45": [1.41, 0.87, 11.42], "O47": [3.79, 4.16, 5.78], "O49": [5.31, 1.93, 0.34], "O50": [1.75, 2.57, 4.97], "O51": [3.28, 9.44, 11.93], "O52": [8.02, 8.79, 2.34], "O53": [4.07, 7.3, 1.73], "O55": [4.03, 1.52, 5.45], "O56": [10.55, 1.24, 10.53], "O57": [3.86, 10.26, 7.53], "O59": [3.9, 8.77, 3.82], "O60": [7.51, 6.57, 6.25], "O61": [1.55, 9.55, 2.62], "O63": [7.41, 8.85, 9.9], "O64": [6.32, 9.0, 6.42], "O65": [10.95, 8.98, 5.5], "O67": [8.0, 2.36, 0.36], "O68": [10.62, 9.55, 2.11], "O70": [6.25, 7.49, 3.61], "Si72": [6.83, 1.29, 0.63], "Si73": [6.24, 7.45, 6.73], "Si75": [4.68, 7.47, 3.35], "Si77": [3.47, 5.74, 2.14], "Si78": [9.29, 8.96, 1.38], "Si79": [2.7, 9.85, 3.7], "Si80": [3.01, 2.75, 5.94], "Si81": [4.57, 1.13, 3.92], "Si83": [3.61, 10.12, 9.05], "Si86": [4.05, 8.05, 11.33], "Si88": [7.6, 4.96, 6.41], "Si89": [11.98, 8.65, 2.3], "Si90": [5.46, 5.45, 11.42], "Si91": [0.53, 9.85, 5.85], "Si100": [2.54, 10.66, 11.09], "Si104": [6.95, 1.27, 3.58], "Si106": [9.05, 3.19, 4.4], "Pt110": [5.18, 10.53, 6.17]}}, {"charge": "0", "unpaired_electrons": 2, "carriers": "some trapped elsewhere in the film", "lowest_of_the_charges_tried_at_fermi_levels": "above 0.48 eV and below 1.75 eV", "formation_energy_in_r2scan_ev": 9.13, "bonds_of_the_added_Pt": "O at 1.90, N at 1.90, O at 1.93, O at 2.22 Å", "atoms_with_most_spin": [{"atom": "N13", "spin": 0.87, "from_the_added_atom_angstrom": 5.2, "bonds": "Si at 1.71, Si at 1.72 Å"}, {"atom": "Pt110", "spin": 0.46}, {"atom": "N2", "spin": 0.34, "from_the_added_atom_angstrom": 1.9, "bonds": "Si at 1.71, Si at 1.75, Pt at 1.90 Å"}, {"atom": "O57", "spin": 0.11, "from_the_added_atom_angstrom": 1.9, "bonds": "Si at 1.56, Pt at 1.90 Å"}], "other_minima": [{"uncorrected_energy_over_this_in_hse06_ev": 0.07, "unpaired_electrons": 2}, {"uncorrected_energy_over_this_in_hse06_ev": 0.89, "unpaired_electrons": 4}], "unpaired_electrons_tried_in_either_method": [0, 2, 4], "starts": {"HSE06": 5, "r²SCAN": 33}, "largest_force_ev_per_angstrom": 0.013, "relaxed_positions_of_atoms_that_moved_over_0.15_angstrom": {"N1": [5.61, 7.2, 11.14], "N2": [6.04, 10.96, 4.56], "N4": [2.01, 9.97, 9.59], "N7": [3.81, 0.57, 10.03], "N8": [4.57, 8.83, 9.65], "N13": [0.04, 0.59, 5.22], "N15": [1.85, 5.65, 1.88], "N20": [10.62, 3.33, 5.21], "O21": [4.02, 5.97, 3.67], "O22": [8.0, 4.27, 4.96], "O24": [6.7, 4.67, 0.56], "O27": [10.71, 6.22, 5.79], "O28": [1.98, 9.84, 5.13], "O29": [2.58, 2.62, 7.47], "O31": [3.45, 11.26, 3.36], "O32": [7.26, 0.71, 2.08], "O35": [6.27, 7.12, 8.36], "O36": [5.61, 2.24, 3.34], "O37": [8.18, 1.77, 4.49], "O39": [4.3, 4.8, 1.17], "O42": [5.01, 6.64, 6.03], "O44": [0.91, 9.19, 7.29], "O45": [1.38, 0.85, 11.44], "O47": [3.81, 4.15, 5.77], "O49": [5.32, 1.94, 0.37], "O50": [1.76, 2.56, 4.96], "O51": [3.29, 9.43, 11.86], "O52": [8.04, 8.78, 2.35], "O53": [4.08, 7.31, 1.78], "O55": [4.06, 1.52, 5.43], "O56": [10.53, 1.24, 10.53], "O57": [3.88, 10.46, 7.56], "O59": [3.91, 8.74, 3.89], "O60": [7.51, 6.55, 6.2], "O61": [1.58, 9.52, 2.63], "O64": [6.3, 8.99, 6.5], "O65": [10.96, 8.97, 5.5], "O67": [7.99, 2.38, 0.37], "O68": [10.64, 9.54, 2.09], "O70": [6.26, 7.49, 3.64], "Si72": [6.82, 1.29, 0.63], "Si73": [6.26, 7.43, 6.76], "Si75": [4.68, 7.45, 3.36], "Si77": [3.5, 5.76, 2.14], "Si78": [9.3, 8.96, 1.36], "Si79": [2.72, 9.83, 3.71], "Si80": [3.03, 2.74, 5.93], "Si81": [4.6, 1.09, 3.91], "Si83": [3.67, 10.15, 9.08], "Si86": [4.06, 8.09, 11.16], "Si88": [7.6, 4.95, 6.41], "Si89": [11.99, 8.64, 2.29], "Si90": [5.47, 5.52, 11.41], "Si91": [0.53, 9.85, 5.86], "Si100": [2.56, 10.69, 11.06], "Si104": [6.97, 1.23, 3.58], "Si105": [1.46, 3.49, 8.28], "Si106": [9.06, 3.17, 4.4], "Pt110": [5.19, 10.53, 6.2]}}, {"charge": "−1", "unpaired_electrons": 1, "carriers": "on or beside the defect", "lowest_of_the_charges_tried_at_fermi_levels": "above 1.75 eV and below 3.40 eV", "formation_energy_in_r2scan_ev": 10.25, "correction_included_in_hse06_ev": 0.09, "bonds_of_the_added_Pt": "O at 1.89, N at 1.89, O at 1.93, O at 2.21 Å", "atoms_with_most_spin": [{"atom": "Pt110", "spin": 0.46}, {"atom": "N2", "spin": 0.34, "from_the_added_atom_angstrom": 1.9, "bonds": "Si at 1.71, Si at 1.75, Pt at 1.89 Å"}, {"atom": "O57", "spin": 0.11, "from_the_added_atom_angstrom": 1.9, "bonds": "Si at 1.56, Pt at 1.89 Å"}], "other_minima": [{"uncorrected_energy_over_this_in_hse06_ev": 0.1, "unpaired_electrons": 1}, {"uncorrected_energy_over_this_in_hse06_ev": 0.9, "unpaired_electrons": 3}], "unpaired_electrons_tried_in_either_method": [1, 3], "starts": {"HSE06": 3, "r²SCAN": 33}, "largest_force_ev_per_angstrom": 0.011, "relaxed_positions_of_atoms_that_moved_over_0.15_angstrom": {"N1": [5.62, 7.2, 11.13], "N2": [6.01, 10.98, 4.56], "N4": [2.01, 9.95, 9.6], "N7": [3.8, 0.57, 10.04], "N8": [4.58, 8.84, 9.67], "N13": [-0.03, 0.56, 5.2], "N15": [1.85, 5.66, 1.87], "N20": [10.64, 3.34, 5.2], "O21": [4.03, 6.0, 3.65], "O22": [8.01, 4.28, 4.97], "O23": [8.91, 4.64, 7.3], "O24": [6.7, 4.66, 0.56], "O27": [10.71, 6.19, 5.77], "O28": [1.98, 9.61, 5.12], "O29": [2.6, 2.64, 7.49], "O31": [3.4, 11.27, 3.4], "O32": [7.22, 0.72, 2.09], "O35": [6.27, 7.13, 8.35], "O36": [5.56, 2.25, 3.34], "O37": [8.15, 1.8, 4.49], "O39": [4.31, 4.8, 1.17], "O42": [5.01, 6.64, 6.03], "O44": [0.89, 9.25, 7.27], "O45": [1.35, 0.84, 11.43], "O47": [3.82, 4.15, 5.78], "O49": [5.3, 1.95, 0.36], "O50": [1.74, 2.63, 4.98], "O51": [3.3, 9.43, 11.87], "O52": [8.05, 8.78, 2.34], "O53": [4.09, 7.31, 1.74], "O55": [4.04, 1.53, 5.45], "O56": [10.49, 1.31, 10.55], "O57": [3.88, 10.46, 7.58], "O59": [3.97, 8.8, 3.81], "O60": [7.51, 6.56, 6.2], "O61": [1.59, 9.53, 2.59], "O62": [11.28, 11.04, 8.64], "O64": [6.29, 8.99, 6.49], "O65": [10.97, 8.93, 5.52], "O67": [7.98, 2.37, 0.37], "O68": [10.64, 9.55, 2.07], "O70": [6.28, 7.48, 3.61], "Si72": [6.81, 1.3, 0.64], "Si73": [6.25, 7.44, 6.75], "Si75": [4.7, 7.48, 3.32], "Si77": [3.5, 5.76, 2.13], "Si78": [9.31, 8.95, 1.35], "Si79": [2.7, 9.81, 3.72], "Si80": [3.0, 2.76, 5.93], "Si81": [4.56, 1.1, 3.93], "Si83": [3.67, 10.14, 9.09], "Si86": [4.07, 8.09, 11.18], "Si88": [7.61, 4.96, 6.41], "Si89": [12.0, 8.65, 2.28], "Si90": [5.48, 5.51, 11.4], "Si91": [0.51, 9.93, 5.81], "Si100": [2.54, 10.69, 11.07], "Si104": [6.94, 1.26, 3.59], "Si106": [9.09, 3.17, 4.41], "Pt110": [5.17, 10.54, 6.2]}}, {"charge": "−2", "unpaired_electrons": 2, "carriers": "on or beside the defect", "lowest_of_the_charges_tried_at_fermi_levels": "above 3.40 eV", "formation_energy_in_r2scan_ev": 13.02, "correction_included_in_hse06_ev": 0.96, "bonds_of_the_added_Pt": "O at 1.95, O at 1.97, N at 2.09 Å", "atoms_with_most_spin": [{"atom": "Pt110", "spin": 1.32}, {"atom": "N2", "spin": 0.2, "from_the_added_atom_angstrom": 2.1, "bonds": "Si at 1.68, Si at 1.69, Pt at 2.09 Å"}, {"atom": "O64", "spin": 0.17, "from_the_added_atom_angstrom": 2.0, "bonds": "Si at 1.58, Pt at 1.95 Å"}, {"atom": "O57", "spin": 0.16, "from_the_added_atom_angstrom": 2.0, "bonds": "Si at 1.58, Pt at 1.97 Å"}], "unpaired_electrons_tried_in_either_method": [0, 2], "starts": {"HSE06": 1, "r²SCAN": 28}, "largest_force_ev_per_angstrom": 0.032, "relaxed_positions_of_atoms_that_moved_over_0.15_angstrom": {"N1": [5.52, 7.28, 11.0], "N2": [5.93, 10.94, 4.79], "N4": [2.04, 10.0, 9.44], "N7": [3.83, 0.58, 9.9], "N8": [4.55, 8.87, 9.4], "N13": [0.02, 0.52, 5.15], "N15": [1.87, 5.69, 1.87], "O21": [4.04, 5.96, 3.7], "O28": [1.89, 9.42, 5.15], "O31": [3.36, 11.26, 3.71], "O32": [7.15, 0.59, 2.11], "O35": [6.46, 7.15, 8.29], "O36": [5.56, 2.11, 3.33], "O38": [3.7, 5.99, 7.94], "O39": [4.28, 4.87, 1.13], "O42": [5.15, 6.75, 6.04], "O44": [0.77, 9.18, 7.26], "O45": [1.41, 0.85, 11.34], "O47": [3.63, 4.45, 5.86], "O49": [5.19, 1.91, 0.37], "O52": [8.05, 8.76, 2.35], "O53": [4.15, 7.34, 1.84], "O55": [4.06, 1.93, 5.47], "O56": [10.52, 1.28, 10.6], "O57": [3.96, 10.67, 7.34], "O59": [3.99, 8.76, 3.95], "O60": [7.63, 6.3, 6.09], "O61": [1.68, 9.51, 2.61], "O62": [11.29, 11.06, 8.65], "O64": [7.06, 8.79, 6.23], "O67": [7.8, 2.45, 0.5], "O68": [10.67, 9.55, 2.09], "O70": [6.29, 7.44, 3.65], "Si73": [6.56, 7.36, 6.67], "Si75": [4.71, 7.46, 3.41], "Si77": [3.53, 5.83, 2.16], "Si78": [9.32, 8.96, 1.39], "Si79": [2.72, 9.77, 3.84], "Si81": [4.58, 1.09, 4.21], "Si83": [3.68, 10.25, 8.84], "Si89": [12.04, 8.67, 2.31], "Si90": [5.42, 5.61, 11.35], "Si91": [0.46, 9.87, 5.79], "Si100": [2.59, 10.71, 10.91], "Si109": [4.61, 5.38, 6.73], "Pt110": [5.75, 10.15, 6.71]}}], "notes_on_the_results": {"warnings": ["HSE06 often shares a hole between two O in silica, as at five of our six sites of Al there, where spin resonance finds it on one."]}}